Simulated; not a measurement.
{"formula": "K3CaNi2F9", "space_group": "P-3m1", "property": "electric field gradients and quadrupole couplings", "method": {"name": "r²SCAN+U (U = 2.4 eV on Ni)", "program": "our DFT code", "known_error": "In our tests on 74 crystals, none a known magnet or with a U, 83 quadrupole couplings lay typically 10% from the measured ones, but small ones can be far off, and in four salts with nearly degenerate d orbitals Fe's Mössbauer splittings were mostly 1.6 to 3 times too large."}, "notes": ["The gradients are for atoms at rest. Vzz is the tensor's principal value of largest size. A coupling is the size of eQVzz/h, for the isotope's tabulated quadrupole moment Q (Stone, IAEA, INDC(NDS)-0833, 2021). A site's number counts its element's sites in the structure's order.", "The gradient at Ni is less sure than the known error says. In our repeats of gradients over 0.3 × 10²¹ V/m² that passed our other checks, our DFT code's and VASP's sizes differed by over a quarter at 17 of 48 sites of Ni and 12 of 44 of Ir, against 4% of all others.", "The gradients are those of the magnetic state, whose order, uneven filling of the orbitals or slight distortion can give a site a gradient or an asymmetry that the structure's symmetry forbids. Where it makes a site's atoms differ, the largest is given. An NQR line leaves out the hyperfine field of that order, which would split it.", "The remaining notes are on the crystal's structure and ground state.", "In our tests on five chlorides and bromides, the gap in r²SCAN with a U was up to 1.5 eV too narrow. We have tested no fluoride, whose gap may be several eV too narrow.", "r²SCAN+U can choose the wrong magnetic order, or give one to a crystal that really has none."], "structure": {"cell": {"a": 5.836, "c": 7.224}, "sites": [["K", "1a", 0, 0, 0], ["K", "2d", "1/3", "2/3", 0.3167], ["Ca", "1b", 0, 0, 0.5], ["Ni", "2d", "1/3", "2/3", 0.8423], ["F", "3e", 0.5, 0, 0], ["F", "6i", 0.1741, 0.8259, 0.6817]], "relaxed_in": "r²SCAN+U (U = 2.4 eV on Ni)", "starting_structure": "a calculated one from the Alexandria database"}, "values": {"sites": {"K1": {"Vzz_1e21_V_per_m2": 0.42, "asymmetry": 0.0, "Vzz_axis": "along c", "isotope": "39K", "quadrupole_coupling_size_MHz": 0.611, "highest_NQR_line_MHz": 0.306}, "K2": {"Vzz_1e21_V_per_m2": 0.007, "asymmetry": 0.0, "Vzz_axis": "along c", "isotope": "39K", "quadrupole_coupling_size_MHz": 0.01, "highest_NQR_line_MHz": 0.005}, "Ca": {"Vzz_1e21_V_per_m2": -0.96, "asymmetry": 0.0, "isotope": "43Ca", "quadrupole_coupling_size_MHz": 0.949, "highest_NQR_line_MHz": 0.203}, "Ni": {"Vzz_1e21_V_per_m2": 0.045, "asymmetry": 0.0, "isotope": "61Ni", "quadrupole_coupling_size_MHz": 0.177, "highest_NQR_line_MHz": 0.089}, "F1": {"Vzz_1e21_V_per_m2": 10.2, "asymmetry": 0.01}, "F2": {"Vzz_1e21_V_per_m2": 5.42, "asymmetry": 0.03}}}, "ground_state": {"method": "r²SCAN+U", "program": "our DFT code", "energy_above_hull_meV_per_atom": 18, "magnetic_order": "antiferromagnetic"}, "run_times": {"this_property": ["Our DFT code, r²SCAN+U single point with electric field gradients (15 atoms, 240 k-points, spin-polarised): 41 s on 16 vCPUs (Intel Xeon)."]}}